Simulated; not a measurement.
{"formula": "AcSnH", "space_group": "Cmcm", "property": "Mössbauer parameters", "of": {"nucleus": "119Sn"}, "method": {"name": "r²SCAN", "program": "dft", "known_error": "In our tests its isomer shifts missed 27 measured ones by 0.12 mm/s on average, and its splittings were typically a quarter off, and too large for tin(II)."}, "notes": ["The parameters are for atoms at rest. Velocities are for the γ ray of 23.87 keV. The splitting has the sign of eQVzz, for the excited level's tabulated quadrupole moment Q of −132 mb (Stone, IAEA, INDC(NDS)-0833, 2021).", "The isomer shift is against CaSnO₃ or SnO₂, from the density at the nucleus by a straight line that is fitted to the measured shifts of 27 sites. How well it ranks similar crystals hasn't been tested.", "Spin–orbit coupling is left out, which can move the gradients at and beside Sn. In our tests it moved some heavy elements' by next to nothing, and Bi's in Bi₂Se₃ by over half."], "values": {"sites": {"Sn": {"isomer_shift_mm_per_s": 1.98, "quadrupole_splitting_mm_per_s": 1.42, "Vzz_1e21_V_per_m2": -16.7, "asymmetry": 0.44, "Vzz_axis": "along a"}}}, "structure": {"cell": {"a": 4.722, "b": 13.069, "c": 4.565}, "sites": [["Ac", "4c", 0, 0.1542, 0.25], ["Sn", "4c", 0, 0.4328, 0.25], ["H", "4c", 0, 0.742, 0.25]], "relaxed_in": "r²SCAN", "starting_structure": "a calculated one from the Alexandria database"}, "ground_state": {"method": "r²SCAN", "program": "dft", "energy_above_hull_meV_per_atom": 0, "magnetic_order": "none"}, "notes_on_the_results": {"notes": ["By Löwdin's projections, Sn's valence shell holds 1.28 s and 2.76 p electrons, of which the p orbital along the axis of Vzz holds 1.08 electrons, and the two across it 0.84 each on average. These counts move charge from anions to cations, so they compare only between sites with like neighbours, and to about 0.03 electron. In our tests such counts followed large changes of a gradient, but not always those of about 10%. In a few test crystals an s electron was worth about +3.6 mm/s of shift, and a p electron −0.4."]}, "run_times": {"this_property": ["r²SCAN single point with electric field gradients, 2 runs (6 atoms): 13 s (1,408 k-points) and 27 s (3,000 k-points) on 16 vCPUs (Intel Xeon).", "r²SCAN single point (6 atoms, 648 k-points): 28 s on 4 vCPUs (Intel Xeon).", "Together these used 13 vCPU-minutes."]}}